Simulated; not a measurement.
{"fragment": "CH4", "formula": "CH4", "covered_by": "CH3*, 12 in the cell, or 8.2 a nm²", "face": "θ-CuAl₂(001)", "about": "Part of a network of reactions for the thermal atomic layer deposition of CuAl2 on itself. The slab was cut from the crystal at rev-vdW-DF2's lattice (a = 6.044, c = 4.870 Å), and is 7.1 Å thick, with its lowest 55% of atoms held and Al outermost. In rev-vdW-DF2 it had the lowest surface energy of 29 endings of 9 low-index faces that aren't polar, each in its smallest cell, at chemical potentials midway between those of the film's equilibria with its two neighbouring solids. In rev-vdW-DF2's tests of this slab with Cl, CO and an adatom, a finer k-mesh than the energies' moved an energy of adsorption by up to 0.07 eV (5.8%), a wider cell (where the site was the same) by 0.02 eV (1.8%), and more held layers by 0.10 eV (8.0%), where the percentages are of those energies' mean size. The film is taken to be this form of the crystal, though it may grow in another, or be amorphous.", "method": "Plane-wave PAW DFT in our DFT code. rev-vdW-DF2 made the structures and vibrations, from starts that learned potentials proposed, and r²SCAN+rVV10, optB88-vdW and RPBE are single points on those structures. optB88-vdW is close kin to rev-vdW-DF2, so their agreement shows little. RPBE has no dispersion, so it binds large fragments too weakly, to the slab and to each other. A star marks what is adsorbed. Energies are electronic, with no zero-point energy unless they say so. PET-MAD ran with D3 dispersion. The slab is Al64Cu24, with its lowest 48 atoms held, in a cell of 1.46 nm² by 27.5 Å, with a dipole correction. Its k-mesh is 3×3 for structures and 3×3 for energies, which are extrapolated from a Gaussian smearing of 0.2 eV. Each energy had a search for lower electronic states. rev-vdW-DF2's also tested for a magnet, and the other methods have spin only where it found one. In a bond or a structure the slab's atoms are marked (s) and the layer's (l), and z is from the slab's highest atom under the layer alone. Atoms count as bonded within 1.22 times the sum of their covalent radii plus 0.1 Å, and hollows of different stacking aren't told apart. Wavenumbers are with the slab held still, so by the reduced mass the stretch of a bond to one of its atoms is too low, by up to about half where that atom is much the lighter. The layer is held still too, so the stretch of a heavy atom's bond to one of its light atoms can be several times too low. The layer's copies are spectators, and whatever the equation names is added to them. Every structure has that same count, which stay whole on the slab but are arranged anew, and its energy is taken against the layer alone, as its own search arranged it, which needn't be the lowest way. What is added can squeeze the spectators into the rest of a small cell, which can cost more than on a wide face at this coverage. Only a metal atom that is added, bare or in a complex, may bond to spectators, and not if one of its ligands is their like. Any other bond to one counts as another species, and so as another step. Whether such a layer would form, or last at a process's temperature, isn't tested here.", "the_layer_alone_in_rev-vdW-DF2": {"copies_by_their_bonds": {"C to 1 Al": 12}}, "known_errors": ["Against 9 binding energies of H, O and small molecules on Ru, Rh and Ir, derived from measurements, the mean absolute error was 0.33 eV (29% of the mean size) in rev-vdW-DF2, 0.49 (43%) in r²SCAN+rVV10, 0.33 (29%) in optB88-vdW and 0.29 (25%) in RPBE. In rev-vdW-DF2, all of them were too strong. RPBE's error is mostly that of NH₃ and two alkanes, which it binds too weakly or not at all. In rev-vdW-DF2, 7 differences between them of over 0.2 eV (0.61 on average) were 25% off, and 100% had the right sign. So rev-vdW-DF2 missed our pass mark (0.2 eV and 25%, with differences under 50% off and 85% right in sign). Trends between faces are barely tested. No measured case had a halogen, a precursor or a large ligand, or was on Mo or a compound.", "That check is of clean faces. Among spectators only two values were checked, water's binding among O on Ru and CO's barrier to burning among O on Rh (with 0.44 of a layer, against the measured 0.5), and the mean absolute error was 0.18 eV (20% of the mean size) in rev-vdW-DF2, 0.33 (37%) in r²SCAN+rVV10, 0.18 (21%) in optB88-vdW and 0.27 (30%) in RPBE. These are too few for a pass.", "A lower arrangement may exist. A fragment that is no step's reactant has seldom had such a start.", "Of 161 random states and tops on covered faces, a search twice as long from another seed found one lower by over 0.1 eV for 29 (18%), by 1.12 eV at most, and only a higher one for 25. It found one for 1 of the 2 that had none.", "In 14 random cases with no spin in the narrower cells, VASP's r²SCAN+rVV10 gave the saddles' heights over their two ends within 0.008 eV of this program's on average (1.0% of their mean size), and 0.04 eV at worst."], "search": "The learned potential PET-MAD relaxed 56 starts, and then 32 changes to the lowest. Another learned potential relaxed the lowest again. DFT relaxed 5 of the proposed structures.", "reaction": "CH4(g) → CH4*", "its_energy_eV": {"covered": {"rev-vdW-DF2": -0.13, "r²SCAN+rVV10": -0.13, "optB88-vdW": -0.18, "RPBE": 0.05, "range": "0.23 eV, 188% of their mean size (0.05 eV without RPBE)", "signs": "differ, but only by RPBE's"}, "clean": {"rev-vdW-DF2": -0.12, "r²SCAN+rVV10": -0.12, "optB88-vdW": -0.15, "RPBE": 0.05}}, "rise_from_the_clean_face_eV": {"rev-vdW-DF2": -0.01, "r²SCAN+rVV10": -0.01, "optB88-vdW": -0.02, "RPBE": 0.0, "range": "0.02 eV, of values near zero (0.01 eV without RPBE)", "signs": "too near zero to tell"}, "in_rev-vdW-DF2": {"bonded": "it lies clear of the slab", "bonded_on_the_clean_face": "no bond to the slab", "bonds_to_the_slab_Å": "none, and the nearest contact is 5.07 Å", "own_bonds_Å": {"C1–H2": 1.1, "C1–H3": 1.1, "C1–H4": 1.1, "C1–H5": 1.1}, "bader_charge_e": -0.01, "bader_charges_e": {"C1": -0.01, "H2": -0.0, "H3": -0.0, "H4": 0.0, "H5": 0.0}, "work_function_eV": {"the_layer_alone": 4.59, "with_it": 4.58}, "wavenumbers_cm-1": "14 37 44 70 89 99 1290 1291 1292 1508 1509 2944 3053 3053 3059", "to_the_nearest_spectators_Å": ["H3–H(l) 2.59", "H2–H(l) 2.60", "H5–H(l) 2.63"], "structure_Å": "C1 0.00 0.00 4.85; H2 0.86 -0.57 4.47; H3 -0.92 -0.57 4.68; H4 0.13 0.18 5.92; H5 -0.06 0.96 4.32; H(l) -1.36 -1.72 2.40; H(l) 0.86 -1.62 2.09; H(l) 0.32 1.43 1.76"}, "run_times": ["a search for a fragment's layers with the learned potential PET-MAD (168 atoms): 4,429 s on 16 vCPUs (AMD EPYC).", "anneals by molecular dynamics, and relaxations with a learned potential, and not DFT (136 atoms): 114 s on one shared H100.", "relaxations with a learned potential, and not DFT, 2 runs (136 to 141 atoms): 2 to 3 s each on one shared H100.", "rev-vdW-DF2 relaxation of a slab in our DFT code, 9 runs (136 to 141 atoms): 111 to 724 s each on 16 vCPUs (AMD EPYC, Intel Xeon).", "rev-vdW-DF2 single point on a slab in our DFT code, with a search for lower electronic states, 4 runs (136 to 141 atoms): 100 to 336 s each on 16 vCPUs (AMD EPYC, Intel Xeon).", "a search for a fragment's poses with the learned potential PET-MAD (93 atoms): 103 s on 16 vCPUs (AMD EPYC).", "a search for a fragment's poses among spectators with the learned potential PET-MAD (141 atoms): 492 s on 16 vCPUs (AMD EPYC).", "r²SCAN+rVV10 single point on a slab in our DFT code, with a search for lower electronic states, 2 runs (136 to 141 atoms): 188 to 360 s each on 16 vCPUs (AMD EPYC, Intel Xeon).", "optB88-vdW single point on a slab in our DFT code, with a search for lower electronic states, 2 runs (136 to 141 atoms): 67 to 104 s each on 16 vCPUs (AMD EPYC).", "RPBE single point on a slab in our DFT code, with a search for lower electronic states, 2 runs (136 to 141 atoms): 55 to 56 s each on 16 vCPUs (AMD EPYC).", "rev-vdW-DF2 force constants of an adsorbate by finite differences in our DFT code (141 atoms): 1,113 s on 16 vCPUs (AMD EPYC)."]}